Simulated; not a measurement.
{"formula": "Na2AuSb", "space_group": "Cmcm", "property": "point defect", "of": {"defect": "Eu on Na's site"}, "method": {"name": "r²SCAN+rVV10 supercell at one k-point, searched from several starting structures in PBEsol, corrected for its size, and set against HSE06's band edges", "program": "VASP 6.6.1, with our DFT code for the band edges and the permittivity, and pydefect 0.10.1 for the correction", "known_error": "Levels of a 4f shell weren't checked against measurement, but in r²SCAN Eu's lay 1.1 and 2.9 eV nearer the valence band, in two crystals, than an empirical model of spectra puts them; formation energies were 0.5 eV off for Schottky and Frenkel pairs, nearly all in halides, and a like calculation of neutral oxygen vacancies was 0.8 eV off."}, "notes": ["Charges from +2 to 0 were calculated, in a supercell of 48 atoms whose images lie 10.9 Å apart. There, at one mean-value k-point, away from Γ, VASP relaxed ten defect structures with PBEsol, and then, with r²SCAN+rVV10, the best at each charge that the defect held. A relaxation stops, often at its first step in the second functional, once it is predicted to gain under 4 meV more in the first or 8 meV in the second, and that gain is counted. One that runs out of steps may have up to 50 meV left. The size correction (after Kumagai and Oba) uses a static permittivity of 11 to 29 by axis.", "Where Eu has a partly filled d or f shell, its levels are less sure, since r²SCAN misplaces such a shell. Spin–orbit coupling is left out, though it is strong in the f shell of Eu.", "Each charge's spin was set by Hund's rule. Only the nearest neighbours are listed, so longer bonds may be left out.", "The remaining notes are on the crystal's structure and ground state.", "Without spin–orbit coupling, a narrow gap in r²SCAN+rVV10 of a compound of Sb, Te, Hg or Tl can be too wide as well as too narrow.", "With spin–orbit coupling a gap in r²SCAN+rVV10 is usually too narrow, so it needn't be nearer the real one than the gap without."], "caution": "Some of these results are doubtful; see the notes after them.", "structure": {"cell": {"a": 9.181, "b": 7.519, "c": 5.82}, "sites": [["Na", "8g", 0.1784, 0.3365, 0.25], ["Au", "4a", 0, 0, 0], ["Sb", "4c", 0, 0.7019, 0.25]], "relaxed_in": "r²SCAN+rVV10", "starting_structure": "a measured one from the Crystallography Open Database"}, "values": {"host_band_gap_eV": 0.67, "stable_charges": [1, 0], "further_charges_may_be_stable": true, "transition_levels": [{"charges": "+1/0", "above_valence_band_eV": null, "below_conduction_band_eV": null}], "formation_energy_with_fermi_level_at_valence_band_top_eV": {"+2": 0.17, "+1": -0.04, "0": null}, "formation_energy_with_fermi_level_in_mid_gap_eV": 0.29, "growth_for_these_energies": {"favours_the_defect": "most", "chemical_potentials_from_elements_at_0_K_eV": {"Eu": -1.88, "Na": -0.47}, "in_equilibrium_with": ["solid NaAu₂ from the Materials Project", "solid Na₃Sb from the Materials Project", "solid EuAuSb from the Materials Project"]}, "unpaired_electrons": {"+1": 7}}, "ground_state": {"method": "r²SCAN+rVV10", "program": "our DFT code", "energy_above_hull_meV_per_atom": 0, "magnetic_order": "none"}, "notes_on_the_results": {"notes": ["Aligned by the mean electrostatic potential, HSE06's valence-band top lies 0.19 eV below r²SCAN+rVV10's, and its conduction-band bottom 0.02 eV below r²SCAN+rVV10's, whose gap is 0.49 eV with the supercell's settings. These values leave out spin–orbit coupling, which narrows the ground state's gap by 0.15 eV. Unless it is said below, a deep level stays put while those edges move, so its depth changes by that edge's shift.", "The level (+1/0) isn't given: a further electron may well be held like the one before it, but this method can't show how deeply. It isn't known whether the defect can turn negative.", "At a charge of +1, with seven unpaired electrons and 99% of the atoms' spin on one Eu, it has 4 Sb at 3.19 to 3.35 Å, 4 Au at 3.32 to 3.39 Å and 5 Na at 3.41 to 3.87 Å, where Na had 4 Sb at 3.12 to 3.35 Å, 5 Na at 3.28 to 3.81 Å and 4 Au at 3.35 to 3.51 Å.", "These further numbers aren't settled. By r²SCAN+rVV10's own states, at +2, +1 and 0, (+1/0) lies 0.62 eV inside the conduction band. A carrier in a wide orbital is counted from its band edge there, and moves with it from r²SCAN to HSE06. The energy of so spread an electron depends on the cell. At its one k-point, the perfect crystal's lowest empty level lies 0.86 eV above the conduction-band bottom.", "These numbers aren't settled, and are only for information. With the Fermi level at the valence-band top, the formation energy came out at 0.61 eV or less at a charge of 0. A bound isn't a run's energy, but that of the next charge with a weakly bound carrier added.", "With the Fermi level less than 0.04 eV above the valence-band top its energy is below zero, so it would form until it had pushed the Fermi level back."]}, "run_times": {"this_property": ["Our DFT code, r²SCAN single point, 2 runs (8 atoms): 9 s (48 k-points) and 17 s (192 k-points) on 4 vCPUs (Intel Xeon).", "Our DFT code, r²SCAN single point with band energies, 2 runs (8 atoms, 120 k-points): 19 s (bands at 64 k-points) and 23 s (bands at 118 k-points) on 4 vCPUs (AMD EPYC).", "Our DFT code, HSE06 single point with band energies (8 atoms, 105 k-points, bands at 7 k-points): 1.9 min on 16 vCPUs (AMD EPYC).", "Our DFT code, r²SCAN single point with band energies (8 atoms, 108 k-points, bands at 4 k-points): 11 s on 4 vCPUs (AMD EPYC).", "Our DFT code, r²SCAN DFPT Γ-point phonons, permittivity and Born charges with their ground state (8 atoms, 192 k-points, 1,200-point k-mesh for the density and further k-points of its own for the field's response): 1.8 min on 16 vCPUs (AMD EPYC).", "pydefect, finite-size charge corrections, 7 runs: 2 to 3 s each on 4 vCPUs (Intel Xeon), summing to 18 s.", "Its runs, timed or not, include those on the perfect crystal, and any on an element, but not those behind its hull of competing phases."]}}